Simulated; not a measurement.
{"film": "amorphous InGaZnO₄ (cooled at 270 K/ps)", "defect": "one H in an oxygen vacancy", "method": "Plane-wave PAW DFT in VASP 6.6.1, with the potentials In_d, Ga_d_GW, Zn, O and H, at 450 eV, in a periodic amorphous cell of about 72 metal atoms, made self-consistent at the one k-point (¼, ¼, ¼). Each run begins with a rough one in PBEsol, which in a charged cell gives a BRMIX warning, as it starts from neutral atoms. Every run is a single point at a structure that r²SCAN relaxed in our DFT code, in a cell that a learned potential had quenched. A defect's structure is a minimum from a search about one site. It needn't be the lowest there, nor its charge the stable one. The cell has one defect for about 100 O, and a uniform background cancels any charge. Its O are matched to the perfect film's by the least movement, which also names any vacant site, and a distance from the defect is from the nearest of that site and its H. r²SCAN and LAK are meta-GGAs, and HSE06 is a screened hybrid. A hyperfine coupling, as ESR or ENDOR sees it, is between the cell's one unpaired electron and a nucleus, with the atoms at rest, scalar relativity and no spin–orbit coupling. It has an isotropic (Fermi contact) part and a dipolar one, and its principal values include both. The core's polarisation is included for O, and left out for the metals. The nuclear g-factors are 5.586 for ¹H, −0.758 for ¹⁷O, 1.231 for ¹¹⁵In, 1.344 for ⁶⁹Ga and 0.350 for ⁶⁷Zn, from PySCF's table. An atom's spin is that within its own sphere, so the atoms' spins add up to less than one, and H's small sphere holds only about 37% of a neutral H atom's. The spread is the share of the atoms over which the spin lies, by the participation ratio of their spins' sizes. The pattern's standard deviation is that in field of all the ESR lines together, resolved splittings included, from the couplings of all the cell's In, Ga and H, taken as those isotopes, over all directions, at a g of 2 and in a much greater field. It isn't one line's width, and where one nucleus gives most of it, ESR may see separate lines. In, Ga and Zn count as bonded to O within 2.65, 2.35 and 2.5 Å, and to H within 2.45, 2.2 and 2.25, and H to O within 1.3.", "film's_making": "The film is modelled by 8 cubic, periodic and stoichiometric cells of 168 atoms, with no surface and no hydrogen of their own. A learned potential cooled each from a melt, at 270 K/ps from 1,900 to 700 K, at no pressure. r²SCAN relaxed the cells to zero pressure, though a cube keeps a shear stress of about 1 GPa, and aged them: it put a vacancy (neutral, and +2) or a proton at each O, or a hydride beside each metal atom, relaxed, undid that and relaxed again, and kept any form that was over 0.04 eV lower with no O–O or metal–metal bond. A wider search can still find lower ones. A sputtered or ALD film isn't made so, and its structure may differ.", "known_errors": "Such a form is almost never the stable one, and many sites have none. Of about 2,100, 99% lay over the mean of the two neighbouring charges in HSE06, and a neutral H atom by 1.7 to 3.2 eV. In eight small radicals in r²SCAN, each element's largest principal values were on average within 3% of those of PySCF with all electrons. In another, whose spin lies in a p orbital of O, r²SCAN's isotropic part there was 50% too large, and HSE06's 4%. At a Zn with spin in its d shell, the core's term that is left out can exceed the isotropic coupling. In six defects' cells in r²SCAN, four k-points moved the largest isotropic coupling by at most 3%, though in three the gap closed, so a larger cell, which wasn't tried, might not hold the electron so. LAK's and HSE06's values are at r²SCAN's structure, and would differ at their own. No second code has repeated a film.", "lab_check": "Against the largest principal values at ten nuclei, of interstitial Zn in ZnSe, H in CaF₂, muonium in MgO and the radicals ZnH, GaO and InO, HSE06's median miss was 5%, with eight within 30%, which passes our bars of 15% and three quarters. r²SCAN's was 5%, and LAK's 6%. But the only Ga and In among them, in GaO and InO, were 46 and 68% too small in HSE06, 30 and 44% in r²SCAN, and 10 and 12% in LAK. We found no measured coupling of a vacancy, or in a film.", "series": "Hyperfine couplings: single H atoms in oxygen vacancies in amorphous InGaZnO₄ (cooled at 270 K/ps)", "cell": {"name": "cell 6, site 80", "atoms_with_no_defect": "In24 Ga24 Zn24 O96", "side_Å": 12.91, "film's_density_g/cm³": 5.75}, "charge": "0", "hydrogen_is": "H on metal", "metals_about_the_vacant_site_in_the_perfect_film": "In2Zn", "atoms_within_4_Å_of_the_defect_or_described_below,_by_their_numbers_in_this_cell,_xyz_in_Å": "the vacant site: 0.22 -0.08 -0.16; H 167: 0.00 0.00 0.00; In 2: 0.78 -1.72 0.33; In 11: -0.03 1.93 0.04; O 119: -1.30 1.49 -1.68; In 5: -0.63 -0.41 -2.62; O 156: 1.43 1.58 1.55; O 140: 0.55 -2.02 -2.00; O 77: 0.87 -1.21 2.52; O 87: -2.26 -1.26 -1.47; O 86: 1.02 0.86 -2.98; Ga 42: 0.79 0.58 2.96; O 107: -0.65 -3.17 0.24; O 159: 3.28 0.83 -0.70; Ga 45: 2.27 1.75 -2.00; O 155: 1.47 3.01 -0.99; Zn 70: -3.13 0.46 -1.41; O 132: -0.89 1.33 3.27; O 164: -1.11 3.37 0.91; Ga 31: 3.21 1.65 1.04; O 129: -2.37 -1.41 2.46; Zn 48: -2.30 -2.70 1.12; O 89: -3.78 1.13 0.24; Zn 52: 2.35 -2.17 -2.76; In 18: 4.03 -1.11 0.22; In 8: -6.03 -2.79 1.47; O 123: 3.73 -2.61 -1.29", "about_this_form": ["A wider search in r²SCAN has since found a lower form at this site and charge."], "electrons": "one more than O²⁻, OH⁻, H⁻ and H₂ need", "energy_over_the_mean_of_the_two_neighbouring_charges'_forms_in_HSE06_in_dft,_which_is_positive_if_this_form_is_never_the_stable_one_eV": 1.14, "spin's_spread": {"r²SCAN": 0.039, "LAK": 0.037, "HSE06": 0.033}, "atom_with_the_most_spin_in_its_sphere": {"r²SCAN": "In 2", "LAK": "In 2", "HSE06": "In 2"}, "nuclei,_which_are_any_H_and_the_atoms_with_the_most_spin_or_contact_density": [{"nucleus": "¹H of atom 167", "neighbours_(and_how_many_O_each_metal_has)": "In at 1.92 Å (3 O), In at 1.93 Å (4 O); nearest O at 2.59 and 2.63 Å", "spin_in_s,_p_and_d": {"r²SCAN": "0.017 0.000 0.000", "LAK": "0.015 0.000 0.000", "HSE06": "0.015 0.000 0.000"}, "isotropic_coupling_MHz": {"r²SCAN": 65.3, "LAK": 59.1, "HSE06": 59.5}, "principal_values_MHz": {"r²SCAN": [62.5, 63.0, 70.4], "LAK": [56.3, 56.8, 64.2], "HSE06": [56.5, 57.0, 64.9]}}, {"nucleus": "¹¹⁵In of atom 2", "neighbours": "O at 2.04, 2.25 and 2.36 Å; H at 1.92 Å; nearest metal In at 3.30 Å", "from_the_defect_Å": 1.8, "in_the_perfect_film": "O at 2.03, 2.11, 2.16, 2.22 and 2.27 Å; nearest metal Ga at 3.00 Å", "moved_from_there_Å": 2.69, "spin_in_s,_p_and_d": {"r²SCAN": "0.135 0.094 0.002", "LAK": "0.143 0.101 -0.002", "HSE06": "0.155 0.092 0.004"}, "isotropic_coupling_MHz": {"r²SCAN": 4224, "LAK": 4319, "HSE06": 4392}, "principal_values_MHz": {"r²SCAN": [4128, 4131, 4415], "LAK": [4217, 4221, 4521], "HSE06": [4291, 4294, 4590]}}, {"nucleus": "¹⁷O of atom 77", "neighbours_(and_how_many_O_each_metal_has)": "Ga at 1.85 Å (4 O), Ga at 1.87 Å (4 O), In at 2.25 Å (3 O)", "from_the_defect_Å": 2.93, "in_the_perfect_film": "Ga at 1.82 Å (4 O), Ga at 1.85 Å (5 O)", "moved_from_there_Å": 0.09, "spin_in_s,_p_and_d": {"r²SCAN": "0.008 0.056 0.000", "LAK": "0.008 0.060 0.000", "HSE06": "0.008 0.053 0.000"}, "isotropic_coupling_MHz": {"r²SCAN": -73.3, "LAK": -76.6, "HSE06": -72.9}, "principal_values_MHz": {"r²SCAN": [-62.4, -62.5, -95.2], "LAK": [-65.6, -65.9, -98.2], "HSE06": [-62.1, -62.2, -94.4]}}, {"nucleus": "¹⁷O of atom 123", "neighbours_(and_how_many_O_each_metal_has)": "Ga at 1.87 Å (4 O), Zn at 2.07 Å (4 O), In at 2.15 Å (5 O), In at 2.29 Å (5 O)", "from_the_defect_Å": 4.48, "in_the_perfect_film": "Ga at 1.82 Å (4 O), Zn at 1.98 Å (5 O), In at 2.04 Å (5 O)", "moved_from_there_Å": 0.89, "spin_in_s,_p_and_d": {"r²SCAN": "0.005 0.052 0.000", "LAK": "0.005 0.054 0.000", "HSE06": "0.005 0.049 0.000"}, "isotropic_coupling_MHz": {"r²SCAN": -41.5, "LAK": -43.7, "HSE06": -42.3}, "principal_values_MHz": {"r²SCAN": [-31.1, -31.2, -62.1], "LAK": [-33.6, -33.7, -63.7], "HSE06": [-32.1, -32.3, -62.4]}}, {"nucleus": "¹¹⁵In of atom 18", "neighbours": "O at 2.05, 2.13, 2.14, 2.15 and 2.27 Å; nearest metal Ga at 2.99 Å", "from_the_defect_Å": 3.97, "in_the_perfect_film": "O at 2.04, 2.08, 2.11, 2.12 and 2.25 Å; nearest metal Ga at 2.98 Å", "moved_from_there_Å": 0.1, "spin_in_s,_p_and_d": {"r²SCAN": "0.017 0.024 0.012", "LAK": "0.015 0.025 0.012", "HSE06": "0.020 0.025 0.012"}, "isotropic_coupling_MHz": {"r²SCAN": 497, "LAK": 423, "HSE06": 523}, "principal_values_MHz": {"r²SCAN": [463, 465, 564], "LAK": [387, 389, 492], "HSE06": [487, 489, 593]}}, {"nucleus": "¹¹⁵In of atom 11", "neighbours": "O at 2.00, 2.12, 2.13 and 2.18 Å; H at 1.93 Å; nearest metal Ga at 3.08 Å", "from_the_defect_Å": 1.93, "in_the_perfect_film": "O at 2.02, 2.06, 2.13, 2.17 and 2.23 Å; nearest metal Ga at 3.05 Å", "moved_from_there_Å": 0.05, "spin_in_s,_p_and_d": {"r²SCAN": "0.005 0.007 0.002", "LAK": "0.005 0.008 0.002", "HSE06": "0.006 0.008 0.002"}, "isotropic_coupling_MHz": {"r²SCAN": 146, "LAK": 131, "HSE06": 152}, "principal_values_MHz": {"r²SCAN": [137, 138, 163], "LAK": [122, 123, 147], "HSE06": [143, 144, 170]}}, {"nucleus": "¹¹⁵In of atom 8", "neighbours": "O at 2.02, 2.08, 2.10, 2.27 and 2.35 Å; nearest metal In at 3.28 Å", "from_the_defect_Å": 6.81, "in_the_perfect_film": "O at 2.04, 2.06, 2.10, 2.25 and 2.41 Å; nearest metal Ga at 3.29 Å", "moved_from_there_Å": 0.11, "spin_in_s,_p_and_d": {"r²SCAN": "0.002 0.001 0.000", "LAK": "0.002 0.001 0.000", "HSE06": "0.002 0.001 0.000"}, "isotropic_coupling_MHz": {"r²SCAN": 50.9, "LAK": 43.6, "HSE06": 45.4}, "principal_values_MHz": {"r²SCAN": [49.4, 49.5, 53.6], "LAK": [42.0, 42.2, 46.6], "HSE06": [44.0, 44.1, 48.1]}}], "ESR_pattern's_standard_deviation_mT": {"whole": {"r²SCAN": 437.0, "LAK": 445.9, "HSE06": 454.4}, "without_the_nucleus_that_adds_most": {"r²SCAN": 54.1, "LAK": 46.2, "HSE06": 56.7}}, "run_times": ["r²SCAN single point with spin, and hyperfine couplings, in VASP (168 atoms): 1,330 s on 16 vCPUs (Intel Xeon).", "LAK single point with spin, and hyperfine couplings, in VASP (168 atoms): 2,940 s on 16 vCPUs (AMD EPYC).", "HSE06 single point with spin, and hyperfine couplings, in VASP (168 atoms): 3,131 s on 32 vCPUs (AMD EPYC)."]}